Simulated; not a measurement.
{"formula": "Ba2Au2Al", "space_group": "C2/m", "property": "Mössbauer parameters", "of": {"nucleus": "197Au"}, "method": {"name": "r²SCAN", "program": "dft", "known_error": "Those of linear gold(I) were 11 to 38% too small, and those of square-planar gold(III) up to 1.9 mm/s off, most of all where the measured one is near zero."}, "notes": ["Spin–orbit coupling is left out, which can move the gradients at and beside Au. In our tests it moved some heavy elements' by next to nothing, and Bi's in Bi₂Se₃ by over half.", "Where the asymmetry is near 1, the signs and Vzz's axis say little.", "The line was fitted to shifts from −1.47 to +2.45 mm/s, so one outside that range may be further off."], "values": {"sites": {"Au1": {"isomer_shift_mm_per_s": null, "quadrupole_splitting_mm_per_s": 2.92, "Vzz_1e21_V_per_m2": 23.8, "asymmetry": 1.0}, "Au2": {"isomer_shift_mm_per_s": null, "quadrupole_splitting_mm_per_s": -3.59, "Vzz_1e21_V_per_m2": -32.1, "asymmetry": 0.57, "Vzz_axis": "towards a neighbouring Al"}}}, "structure": {"cell": {"a": 13.081, "b": 4.56, "c": 11.855, "beta": 120.17}, "sites": [["Ba", "4i", 0.0094, 0, 0.1626], ["Ba", "4i", 0.1756, 0, 0.6062], ["Au", "4i", 0.3238, 0, 0.9297], ["Au", "4i", 0.4935, 0, 0.3605], ["Al", "4i", 0.2792, 0, 0.124]], "relaxed_in": "r²SCAN", "starting_structure": "a calculated one from the Alexandria database"}, "ground_state": {"method": "r²SCAN", "program": "dft", "energy_above_hull_meV_per_atom": 68, "magnetic_order": "none"}, "notes_on_the_results": {"notes": ["The parameters are for atoms at rest. Velocities are for the γ ray of 77.3 keV. The splitting has the sign of eQVzz, for the ground level's tabulated quadrupole moment Q of +547 mb (Stone, IAEA, INDC(NDS)-0833, 2021). A site's number counts its element's sites in the structure's order.", "At Au1 the isomer shift comes out as +6.28 mm/s.", "At Au1 the asymmetry is so near 1 that the quadrupole splitting and Vzz have no sign.", "At Au2 the isomer shift comes out as +6.59 mm/s.", "By Löwdin's projections in the DFT code, Au1's d orbitals hold 9.63 electrons, and dxy + dx²−y² − (dxz + dyz)/2 − dz² is −0.04, with z along the axis of Vzz; Au2's d orbitals hold 9.69 electrons, and dxy + dx²−y² − (dxz + dyz)/2 − dz² is +0.02, with z along the axis of Vzz. These counts move charge from anions to cations, so they compare only between sites with like neighbours, and to about 0.03 electron. A positive imbalance makes Vzz more positive, but uneven p orbitals, which aren't counted, often outweigh it.", "The isomer shift is against a source in Pt, from the density at the nucleus by a straight line that is fitted to the measured shifts of 12 sites. It misses those by nearly a fifth of their range, so the shift isn't given as a value."]}, "run_times": {"this_property": ["r²SCAN single point with electric field gradients (10 atoms, 1,512 k-points): 2.9 min on 16 vCPUs (Intel Xeon).", "r²SCAN single point with electric field gradients on a coarser k-mesh as a check (10 atoms, 675 k-points): 90 s on 4 vCPUs (Intel Xeon).", "r²SCAN single point (10 atoms, 384 k-points): 25 s on 16 vCPUs (Intel Xeon).", "Together these used 59 vCPU-minutes."]}}